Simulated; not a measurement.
{"compound": "Co(C14H24N2)(C5H5)", "formula": "C19H29CoN2", "g_per_mol": 344.4, "ligands_with_charges_guessed_from_their_bond_lengths": {"C14H24N2": "C(C=NC1CCCCC1)=NC1CCCCC1, bound by 2 N", "C5H5": "c1cc[cH-]c1, bound by 5 C"}, "crystal": "The start is a measured structure (at 150 K, Thomas Pugh et al., 2013, doi:10.1021/ic402317g; COD 4336906). As it's used here, it's in P-1 and is made of molecules, with 2 C19H29CoN2 in a primitive cell.", "method": "Plane-wave PAW DFT in VASP 6.6.1, at 520 eV, without spin–orbit coupling. rev-vdW-DF2 relaxed the crystal, with its cell and in its starting symmetry unless a mode at Γ proved clearly unstable, and the free molecule. r²SCAN-D4, r²SCAN+rVV10 and, in all but the dearest crystals, PBE0-D4 are single points on those structures. The compound is taken to stay this crystal and to evaporate whole: melting, other crystal forms, the loss of a ligand and decomposition weren't calculated, so a value doesn't show that it can be sublimed. Each molecule is in a cube that keeps it over 9 Å from its images, with a dipole correction. The crystal's k-mesh is 2×2×2 for its energies, in a primitive cell of 8.4×10.3×10.8 Å, and repeats over at least 10.5 Å for its relaxation. PBE0's exact exchange is cut off at 7 Å in both phases. No larger or smaller molecule was tried in the vapour. Every method shares rev-vdW-DF2's harmonic vibrations. The crystal has no thermal expansion or disorder, which overstates the entropy of sublimation and the pressure. The gas is ideal, with one conformer and any mirror image. Above its melting point the real pressure is the liquid's, which is lower. The vibrations come from finite differences, of 0.015 Å in the gas and 0.015 Å in the crystal, in a cell of 204 atoms at one k-point, with Phonopy and no dipole–dipole correction. Imaginary modes count as real, and none as under 8 cm⁻¹. By our own approximation, each group that can turn has a weak further spring, so that its entropy tends to a free rotor's and doesn't grow without limit.", "known_errors": ["In a check against measurements, rev-vdW-DF2 met our marks for enthalpies and temperatures, but missed our mark for changes between like compounds. They're mostly halides, carbonyls, cyclopentadienyls and β-diketonates, with no amide or alkoxide. Some vibrations, single points and gases' shapes were redone after its first scores.", "On 69 measured crystals the enthalpy's mean error was 13% in rev-vdW-DF2, 13% in r²SCAN-D4, 19% in r²SCAN+rVV10 and 11% in PBE0-D4, with biases of +8%, +3%, +17% and +3%. Part of that is the measurements', as two of one compound differ by 13% on average, in the 39 that have several. In rev-vdW-DF2 the change between 92 like pairs was off by 14 kJ/mol (81% of its mean size), with the right sign in 40 of the 53 changes of 10 kJ/mol or more.", "On 29, the kelvins at which a measured pressure is reached were off by 8%, 12%, 8% and 12%, in that order of methods, and the pressures by a mean 1.0, 1.6, 1.0 and 1.7 powers of ten. For the 16 metal-organics, hypothetical packings included, log10 of the calculated pressure over the measured one averaged +1.2, +1.9, +0.1 and +2.4, and 9 M(acac)3's entropies of sublimation were 12 to 20% too high, which r²SCAN+rVV10's high enthalpies offset.", "Hypothetical packings were off by 24% in 25 enthalpies and 15% in 6 temperatures, in rev-vdW-DF2. The worst temperature, ZrBr4's, was off by -44%.", "A second DFT program, our DFT code, repeated 44 early crystals' static energies on the same structures. It differed by a mean 1.5% in r²SCAN+rVV10, but was always lower in rev-vdW-DF2: by 4 to 7% for compounds with carbon, and by up to 18% for halides.", "In small crystals, 680 eV (six tested) or finer grids (five) moved the static energies by 0.6% at most. Another 3 Å on the least vacuum and the mesh's least repeat (eleven) moved them by up to 0.3%, or 2% in SbI3. A larger cell for the vibrations moved six crystals' entropies by up to 1.6%, and their lowest optical modes by up to 7%, but in 39 whose first cell had forces of over 0.04 eV/Å it moved the entropy by up to 6%, and in 17 of those a low mode by 10 to 58%. ", "For a random 30 early molecules of over 35 atoms, a longer search of the gas's shapes, from another seed, gained at most 0.6 kJ/mol (0.3% of the static energy). "], "spin": {"net_unpaired_electrons": "0", "about": "The lowest that was found in r²SCAN, for the molecule in its starting shape. It's held in both phases, with the crystal's molecules parallel.", "others_in_kJ_per_mol_above_it": {"2": 85, "4": 182}}, "sublimation": [{"change": "Co(C14H24N2)(C5H5), crystal → Co(C14H24N2)(C5H5), gas", "static_energy_kJ_per_mol": {"rev-vdW-DF2": 138.6, "r²SCAN-D4": 122.3, "r²SCAN+rVV10": 141.7, "PBE0-D4": 117.4, "range": "24.3 kJ/mol, 19% of their mean size"}, "enthalpy_at_298_K_kJ_per_mol": {"rev-vdW-DF2": 134.6, "r²SCAN-D4": 118.2, "r²SCAN+rVV10": 137.6, "PBE0-D4": 113.3, "range": "24.3 kJ/mol, 19% of their mean size"}, "entropy_at_298_K_and_1_bar_J_per_mol_K": 235, "zero_point_change_kJ_per_mol": -2.5}], "vapour_pressure_over_the_crystal": {"°C": [25, 150, 200, 250], "log10_Pa": {"r²SCAN-D4": [-3.4, 2.6, 4.2, 5.4], "r²SCAN+rVV10": [-6.8, 0.3, 2.0, 3.4], "PBE0-D4": [-2.6, 3.3, 4.7, 5.9]}, "K_at_which_it_is_133_Pa_(1_Torr)": {"rev-vdW-DF2": 466, "r²SCAN-D4": 408, "r²SCAN+rVV10": 476, "PBE0-D4": 391, "range": "85 K, 20% of their mean size"}}, "parts_of_the_first_static_energy_kJ_per_mol": {"parting_the_rigid_molecules_in_rev-vdW-DF2": 140.4, "their_relaxing_in_the_gas_in_rev-vdW-DF2": -1.8, "the_D4_term_of_r²SCAN-D4": 84.7, "the_D4_term_of_PBE0-D4": 134.7}, "in_rev-vdW-DF2": {"mean_bonds_Å": {"measured": {"Co–N": 1.873, "Co–C": 2.077}, "relaxed_crystal": {"Co–N": 1.858, "Co–C": 2.056}, "gas": {"Co–N": 1.855, "Co–C": 2.055}}, "crystal": {"density_g_per_cm3": 1.364, "short_contacts_between_molecules_Å": {"C···H": 2.61, "H···H": 2.11, "C···C": 3.54, "Co···C": 3.9}, "lowest_optical_modes_at_Γ_cm-1": "26 35 45 46 48 62 62 63 68 70 71 75", "space_group": "P-1", "hall_symbol": "-P 1", "cell_Å_and_degrees": [8.381, 10.303, 10.773, 104.843, 107.13, 97.229], "fractional_sites": "Co 0.1803 0.0903 0.7553; N 0.3777 0.0365 0.7403; N 0.2975 0.2624 0.7677; C 0.5008 0.1365 0.7450; C 0.4553 0.2635 0.7608; C 0.6062 0.6803 0.6752; C 0.0003 0.5734 0.8157; C 0.4551 0.6898 0.5589; C 0.5858 0.7406 0.8137; C 0.0350 0.5280 0.6810; C 0.1590 0.5841 0.9363; C 0.4303 0.8377 0.5810; C 0.5663 0.8898 0.8363; C 0.0922 0.3908 0.6614; C 0.2148 0.4466 0.9207; C 0.4112 0.8972 0.7209; C 0.2452 0.3949 0.7845; C 0.9418 0.1149 0.7609; C 0.9242 0.0094 0.6385; C 0.0322 0.0766 0.8766; C 0.0076 0.9069 0.6790; C 0.0746 0.9481 0.8259; H 0.6230 0.1174 0.7367; H 0.5384 0.3581 0.7682; H 0.6188 0.5724 0.6598; H 0.7258 0.7383 0.6738; H 0.8919 0.4975 0.8128; H 0.9599 0.6724 0.8277; H 0.3371 0.6221 0.5523; H 0.4746 0.6519 0.4601; H 0.6942 0.7342 0.8980; H 0.4706 0.6787 0.8181; H 0.1362 0.6084 0.6810; H 0.9201 0.5194 0.5941; H 0.2647 0.6649 0.9430; H 0.1348 0.6175 0.0337; H 0.5418 0.9024 0.5747; H 0.3165 0.8424 0.4996; H 0.5503 0.9314 0.9360; H 0.6837 0.9539 0.8381; H 0.1297 0.3645 0.5694; H 0.9847 0.3072 0.6450; H 0.3338 0.4561 0.0046; H 0.1163 0.3689 0.9266; H 0.2982 0.8315 0.7232; H 0.3537 0.4713 0.7880; H 0.8955 0.2095 0.7659; H 0.8624 0.0068 0.5332; H 0.0637 0.1347 0.9835; H 0.0215 0.8150 0.6096; H 0.1493 0.8937 0.8880"}, "gas": {"Co(C14H24N2)(C5H5)": {"search": "The learned potential OrbMol-v2 relaxed 24 shaken starts, with any groups turned, and no other isomer tried. DFT relaxed the shape that it has in the crystal's start, and the potential's lowest. They ended within 0.3 kJ/mol. One ring was then turned halfway to its next atom and it was relaxed again, which gained under 0.3 kJ/mol, if anything.", "ligand_atoms_at_bonding_distance": "Co has 5 C and 2 N", "dipole_D": 0.87, "symmetry_within_0.3_Å": {"symmetry_number": 1}, "lowest_modes_cm-1": "13 35 50 53 79 83 123 131 154 174 184 219", "structure_Å": "Co 0.055 -0.487 0.329; N -0.534 1.259 0.432; N 0.448 -0.029 -1.435; C -0.415 1.970 -0.701; C 0.137 1.242 -1.749; C -2.289 4.144 3.161; C 2.183 -3.260 -3.739; C -0.833 3.714 3.369; C -3.145 2.975 2.663; C 3.068 -2.066 -3.366; C 0.760 -2.804 -4.072; C -0.246 3.102 2.092; C -2.561 2.363 1.385; C 2.470 -1.272 -2.201; C 0.142 -2.015 -2.912; C -1.106 1.924 1.610; C 1.034 -0.830 -2.516; C 0.624 -2.462 0.533; C 1.355 -1.640 1.448; C -0.776 -2.320 0.798; C 0.403 -0.976 2.278; C -0.914 -1.396 1.876; H -0.725 3.014 -0.777; H 0.316 1.642 -2.750; H -2.706 4.553 4.097; H -2.323 4.961 2.416; H 2.150 -3.969 -2.889; H 2.619 -3.810 -4.590; H -0.789 2.966 4.184; H -0.220 4.570 3.695; H -4.183 3.304 2.485; H -3.193 2.199 3.450; H 3.170 -1.405 -4.248; H 4.086 -2.404 -3.109; H 0.788 -2.166 -4.976; H 0.123 -3.670 -4.319; H -0.202 3.873 1.302; H 0.787 2.752 2.256; H -3.154 1.494 1.052; H -2.599 3.108 0.570; H 3.077 -0.378 -1.979; H 2.473 -1.889 -1.288; H -0.858 -1.635 -3.181; H 0.003 -2.677 -2.042; H -1.116 1.178 2.421; H 1.097 -0.173 -3.410; H 1.060 -3.092 -0.236; H 2.435 -1.527 1.491; H -1.585 -2.811 0.263; H 0.633 -0.253 3.057; H -1.854 -1.047 2.298"}}}, "doubts": ["Some of these results are doubtful; see the notes after them."], "notes_on_the_results": {"doubts": ["Free Co(C14H24N2)(C5H5) has 1 mode under 15 cm⁻¹ in size. Unless it's only a group's turning, such a mode swings too far in the harmonic model, and each may overstate the pressure two to four times."]}, "run_times": ["r²SCAN single point on a molecule, to choose its spin, in VASP, 3 runs (51 atoms): 112 to 177 s each on 16 vCPUs (AMD EPYC).", "rev-vdW-DF2 relaxation of a crystal and its cell in VASP (102 atoms): 544 s on 16 vCPUs (AMD EPYC).", "rev-vdW-DF2 force constants of a crystal by finite differences in VASP, 5 runs (204 atoms): 2,742 to 2,978 s each on 32 vCPUs (AMD EPYC, Intel Xeon).", "phonons and free energies from the force constants, in Phonopy (102 atoms): 4 s on 4 vCPUs (AMD EPYC).", "single points on a crystal, up to r²SCAN+rVV10, in VASP (102 atoms): 562 s on 16 vCPUs (AMD EPYC).", "single points on a crystal, up to PBE0, in VASP (102 atoms): 4,066 s on 32 vCPUs (AMD EPYC).", "rev-vdW-DF2 single point on a molecule in its crystal's shape, in VASP (51 atoms): 152 s on 16 vCPUs (AMD EPYC).", "a search of a molecule's shapes, with the learned potential OrbMol-v2 (51 atoms): 90 s on 8 vCPUs (Intel Xeon).", "rev-vdW-DF2 relaxation of a molecule in VASP, 3 runs (51 atoms): 679 to 1,989 s each on 16 vCPUs (AMD EPYC).", "rev-vdW-DF2 force constants of a molecule by finite differences in VASP, 6 runs (51 atoms): 1,814 to 2,651 s each on 16 vCPUs (AMD EPYC, Intel Xeon).", "single points on a molecule, up to r²SCAN+rVV10, in VASP (51 atoms): 497 s on 16 vCPUs (Intel Xeon).", "single points on a molecule, up to PBE0, in VASP (51 atoms): 404 s on 16 vCPUs (Intel Xeon)."]}